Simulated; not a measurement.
{"material": "amorphous Bi₅₃Ba₃₁Hf₁₆ oxide", "family": "optical oxide films and glasses", "design": {"base": "Bi", "second": "Ba", "second_percent": 31, "third": "Hf", "third_percent": 16, "fourth": null, "fourth_percent": 0}, "nominal_atomic_percent": {"Ba": 12.78, "Bi": 21.86, "Hf": 6.6, "O": 58.76}, "method": "One cell of this glass, which learned potentials quenched from the melt and DFT then relaxed. One cell's values scatter about the glass's. Springs kept the hot anions from pairing. So fast a quench leaves more disorder than a real glass has, and the composition may really crystallise or unmix. VASP then calculated the cells in r²SCAN+rVV10 at one k-point, without spin. A cell counts as relaxed if no force is over 0.15 eV/Å. A learned potential proposes how the ions follow a strain or a field, and directions in which it slides are pinned. That can leave one cell's modulus a fifth too high. The moduli are Voigt's averages, an upper bound. Neighbours are counted within 1.32 times the cation's usual distance to its three nearest anions, and their means are over the cations. The mean bond length averages each kind of bond's median. The formation energy is from the elements' crystals and molecules, whose runs had their own cutoff and k-meshes, with no correction. The electrons' responses are plain r²SCAN's. The spectrum is of independent electrons on a finer mesh, with the empty bands raised by HSE06's shift. Tauc's line is fitted where α is 30,000 to 200,000 per cm, and no gap is given where it ends well below the cells' lowest transitions. The index is at 633 nm, from ε∞ in a finite field, with that spectrum's dispersion.", "check_against_measurements": {"summary": "Against measurements on dense films and bulk glasses of oxides and oxynitrides, this method's mean error, and its root-mean-square error in a change, were: density 1% low and 5% (45 cases); Young's modulus 18% low and 21% (29 cases); index 1% high and 3% (34 cases); dielectric constant κ 3% low and 37% (76 cases); Tauc gap 13% low and 23% (31 cases, and 1 with no value). Over amorphous materials of all sorts, they were 1% high and 2% for 50 bond lengths, and 1% high and 13% for 53 coordination numbers. No formation energy or thermal conductivity was compared.", "properties": {"density": {"bar": "met", "least_change_taken_as_resolved": "12%"}, "Young's modulus": {"bar": "missed, with an error in a change of 21% (23% among films), against a bar of 11% and 64% for predicting no change", "least_change_taken_as_resolved": "26%"}, "refractive index": {"bar": "missed, with an error in a change of 4.1% among films, against a bar of 3.5% and 19% for predicting no change", "least_change_taken_as_resolved": "7%"}, "dielectric constant κ": {"bar": "missed, with an error in a change of 37% (45% among films), against a bar of 15% and 90% for predicting no change", "least_change_taken_as_resolved": "57%"}, "Tauc gap": {"bar": "missed, with an error in a change of 23%, against a bar of 9% and 39% for predicting no change", "least_change_taken_as_resolved": "26%"}, "mean bond length": {"bar": "missed, with an error in a change of 2.7% among films, against a bar of 2% and 22% for predicting no change", "least_change_taken_as_resolved": "4%"}, "mean coordination number": {"bar": "missed, with an error in a change of 13% (15% among films), against a bar of 10% and 69% for predicting no change", "least_change_taken_as_resolved": "17%"}}}, "atoms_in_the_cell": {"Ba": 13, "Bi": 22, "Hf": 6, "O": 58}, "density_g_per_cm3": 7.077, "youngs_modulus_gpa": 37.584, "mean_coordination": 5.146, "mean_bond_length_angstrom": 2.388, "formation_energy_ev_per_atom": -2.174, "bulk_modulus_gpa": 32.21, "shear_modulus_gpa": 14.394, "failures": [], "structure_from_the_learned_potential": {"cubic_cell_side_angstrom": 12.714, "positions_angstrom": {"Ba": [[8.18, 1.606, 2.945], [8.912, 2.012, 10.006], [10.19, 10.993, 2.606], [0.722, 8.687, 4.727], [11.928, 3.96, 4.029], [11.627, 11.559, 6.369], [11.671, 9.323, 11.84], [2.128, 1.938, 6.666], [1.533, 10.806, 1.733], [6.1, 1.584, 6.901], [4.147, 10.138, 12.155], [5.09, 4.105, 10.392], [7.509, 7.988, 5.505]], "Bi": [[11.879, 4.288, 8.649], [6.119, 5.162, 3.278], [8.729, 5.809, 9.382], [3.312, 2.53, 2.858], [8.211, 4.52, 0.069], [4.728, 12.457, 4.018], [2.058, 7.51, 10.739], [1.461, 7.008, 1.39], [7.881, 11.292, 8.775], [5.441, 7.686, 9.088], [12.024, 4.522, 12.232], [11.157, 0.793, 0.289], [10.297, 1.879, 6.439], [5.724, 1.119, 12.553], [4.476, 10.169, 6.506], [7.653, 7.613, 1.465], [10.742, 7.057, 2.008], [2.089, 1.335, 12.407], [8.712, 4.636, 6.067], [1.258, 10.401, 8.72], [10.87, 8.078, 8.356], [1.562, 6.176, 7.368]], "Hf": [[2.372, 5.396, 4.193], [12.268, 0.34, 9.588], [8.155, 11.577, 5.498], [4.281, 8.67, 3.573], [5.071, 5.322, 7.126], [0.222, 0.634, 3.673]], "O": [[9.158, 3.434, 4.445], [9.089, 7.218, 7.589], [11.231, 1.648, 8.426], [5.616, 1.705, 1.803], [6.788, 10.785, 7.063], [1.066, 4.151, 7.735], [4.106, 6.087, 8.978], [8.557, 6.969, 3.204], [8.423, 2.901, 7.296], [12.139, 6.567, 0.236], [3.338, 5.462, 6.058], [2.861, 12.179, 12.56], [4.078, 9.614, 1.914], [4.802, 3.51, 7.846], [4.058, 4.713, 3.183], [12.038, 11.639, 0.655], [4.196, 12.264, 6.055], [6.738, 0.048, 4.598], [7.051, 0.392, 9.089], [9.215, 6.39, 0.568], [9.334, 0.291, 1.096], [8.942, 9.987, 4.798], [9.963, 7.479, 10.166], [7.421, 5.482, 11.117], [10.664, 0.395, 10.867], [11.99, 6.328, 7.936], [3.046, 9.592, 4.922], [0.366, 9.599, 7.046], [9.483, 0.016, 4.605], [0.985, 1.167, 10.643], [12.504, 11.434, 3.854], [3.65, 8.73, 9.995], [0.755, 12.538, 7.966], [3.968, 2.133, 11.816], [12.574, 1.379, 5.447], [10.102, 4.171, 11.43], [6.891, 2.624, 11.741], [10.002, 8.801, 1.28], [2.104, 0.56, 3.049], [0.915, 5.414, 2.688], [0.548, 8.447, 9.698], [0.835, 6.135, 5.399], [2.735, 7.313, 3.397], [6.416, 4.994, 5.65], [11.827, 1.726, 2.531], [10.951, 3.925, 6.518], [5.719, 7.218, 3.476], [9.158, 12.031, 7.283], [0.283, 4.951, 10.502], [0.147, 8.426, 2.161], [6.701, 5.799, 8.51], [5.618, 9.847, 4.747], [1.808, 8.928, 12.303], [1.887, 3.38, 4.296], [5.216, 7.655, 7.022], [4.362, 1.807, 4.513], [6.584, 5.749, 1.155], [12.174, 11.009, 9.705]]}}, "structure_relaxed_by_dft": {"cubic_cell_side_angstrom": 12.529, "positions_angstrom": {"Ba": [[7.947, 1.585, 2.947], [8.749, 1.807, 9.861], [9.977, 10.786, 2.564], [0.734, 8.672, 4.544], [11.701, 4.004, 4.08], [11.458, 11.345, 6.299], [11.612, 9.052, 11.664], [1.995, 1.792, 6.406], [1.731, 10.688, 1.795], [5.886, 1.389, 6.988], [4.207, 10.105, 11.775], [5.021, 4.083, 10.285], [7.484, 7.762, 5.446]], "Bi": [[11.689, 4.05, 8.504], [6.076, 4.978, 3.215], [8.748, 5.8, 9.335], [3.198, 2.545, 2.797], [8.146, 4.369, 0.034], [4.564, 12.281, 3.977], [2.234, 7.329, 10.483], [1.562, 6.968, 1.245], [7.756, 10.907, 8.75], [5.552, 7.552, 8.888], [11.899, 4.518, 11.969], [10.79, 1.107, 0.392], [10.016, 1.748, 6.22], [5.557, 1.073, 12.375], [4.383, 9.932, 6.366], [7.645, 7.445, 1.439], [10.726, 6.936, 1.997], [1.971, 1.39, 12.317], [8.462, 4.503, 6.24], [1.373, 10.243, 8.608], [10.83, 8.042, 8.282], [1.403, 6.104, 7.256]], "Hf": [[2.32, 5.41, 4.098], [12.088, 0.28, 9.504], [7.94, 11.309, 5.454], [4.381, 8.586, 3.382], [4.932, 5.196, 7.018], [12.454, 0.579, 3.323]], "O": [[8.908, 3.183, 4.657], [8.794, 7.456, 7.789], [11.064, 1.553, 8.348], [5.428, 1.634, 1.842], [6.604, 10.503, 7.026], [0.991, 4.018, 7.445], [4.069, 6.032, 8.846], [8.577, 6.76, 3.175], [8.137, 2.775, 7.406], [12.06, 6.548, 0.153], [3.246, 5.485, 5.941], [2.857, 12.07, 12.407], [4.265, 9.511, 1.714], [4.624, 3.402, 7.741], [3.994, 4.683, 3.073], [12.101, 12.196, 1.271], [4.071, 12.075, 6.035], [6.564, 0.043, 4.604], [6.805, 0.116, 9.238], [9.237, 6.18, 0.579], [9.052, 0.236, 1.091], [8.863, 9.775, 4.762], [10.096, 7.407, 10.164], [7.361, 5.511, 10.963], [10.558, 0.21, 10.835], [11.665, 6.164, 7.741], [3.077, 9.665, 4.555], [0.548, 9.416, 6.895], [9.268, 12.501, 4.556], [0.929, 1.249, 10.522], [12.239, 11.184, 3.856], [3.737, 8.662, 9.699], [0.787, 12.323, 7.862], [3.849, 2.188, 11.683], [12.128, 1.33, 5.174], [9.978, 4.153, 11.059], [6.793, 2.585, 11.592], [9.85, 8.647, 1.237], [1.88, 0.646, 3.042], [0.882, 5.428, 2.573], [0.652, 8.196, 9.452], [0.746, 6.155, 5.246], [2.777, 7.297, 3.258], [6.283, 4.884, 5.526], [11.283, 2.0, 2.503], [10.695, 3.812, 6.512], [5.769, 7.079, 3.327], [8.92, 11.82, 7.232], [0.45, 4.955, 10.295], [0.221, 8.438, 1.945], [6.641, 5.611, 8.291], [5.675, 9.708, 4.642], [1.923, 8.822, 12.031], [1.803, 3.434, 4.225], [5.174, 7.555, 6.834], [4.212, 1.814, 4.49], [6.553, 5.563, 1.071], [12.041, 10.737, 9.568]]}}, "run_times": ["melt and quench on the learned potential PET-MAD-S 1.6 (with VASP's single points, to correct its pressure), 6 runs (99 to 102 atoms): 8,866 to 18,927 s each on 4 vCPUs (AMD EPYC).", "r²SCAN+rVV10 relaxation in VASP, 6 runs (99 to 102 atoms): 1,501 to 4,919 s each on 16 vCPUs (AMD EPYC, Intel Xeon).", "r²SCAN response to a field in VASP, 4 runs (99 to 102 atoms): 2,182 to 4,268 s each on 16 vCPUs (AMD EPYC, Intel Xeon).", "r²SCAN+rVV10 force constants in VASP, 4 runs (99 to 102 atoms): 486 to 1,008 s each on 16 vCPUs (AMD EPYC, Intel Xeon).", "r²SCAN+rVV10 elastic constants in VASP, 5 runs (99 to 102 atoms): 1,191 to 2,172 s each on 16 vCPUs (AMD EPYC, Intel Xeon).", "HSE06 levels in VASP, 4 runs (99 to 102 atoms): 408 to 774 s each on 16 vCPUs (AMD EPYC, Intel Xeon).", "r²SCAN optical spectrum in VASP, 4 runs (99 to 102 atoms): 895 to 1,526 s each on 16 vCPUs (AMD EPYC, Intel Xeon).", "r²SCAN+rVV10 elastic constants in VASP, with no result: 3,294 s on 16 vCPUs (Intel Xeon)."]}